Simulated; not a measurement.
{"formula": "Ca4AgSn3", "space_group": "P4/mmm", "property": "relaxed structure and formation energy", "method": {"name": "r²SCAN", "program": "dft", "known_error": "On alloys and other crystals with few anions or none in our tests, it missed measured formation enthalpies by 0.05 eV per atom and volumes by 1.5% on average. Its competing phases and elements may have used any of our builds. Put on one zero, their energies agreed within 0.13 meV per atom in nine of ten, but about one magnetic run in fifty ended in another state."}, "notes": ["A learned potential took the relaxation's first steps, and DFT finished it. No distortion of lower symmetry was looked for, except any that an order of spins or orbitals brings, so the crystal may be unstable against one.", "The values with spin–orbit coupling rest on a further run, with no atom moved. All the others leave it out.", "The hull is built from a list of measured and predicted phases of these elements, in the same method. Most of those were relaxed by a learned potential and then loosely by DFT, which in a few left the potential's cell as it was.", "In our tests the cohesive energies of 22 transition metals missed by 0.4 eV per atom on average, and a compound carries its elements' errors in proportion.", "The states at the Fermi level are averaged over about 0.1 eV.", "A label such as Sn1 counts that element's sites, in the structure's order.", "The formation energy is relative to fcc Ca, fcc Ag and grey Sn.", "Our list of phases has no other structure of this formula, so none was compared.", "r²SCAN puts grey tin, the reference for Sn, about 0.1 eV per atom too far below white tin, the metal (against the real difference in Mehl et al., arXiv:2010.07168). So a metal's formation energy can be about 0.1 eV too high for each Sn atom, as our fit to measured intermetallics also finds, with a wide scatter. That changes its energy above the hull only where elemental Sn is a competing phase."], "values": {"formation_energy_eV_per_atom": -0.613, "energy_above_hull_meV_per_atom": 74, "cohesive_energy_eV_per_atom": 3.24, "band_gap_eV": 0.0, "states_at_fermi_level_per_eV_per_atom": 0.3, "unenhanced_sommerfeld_coefficient_mJ_per_K2_per_mol_of_atoms": 0.71, "density_g_per_cm3": 4.74, "volume_Å3_per_atom": 27.35, "magnetic_order": "none", "formation_energy_with_spin_orbit_eV_per_atom": -0.615, "band_gap_with_spin_orbit_eV": 0.0, "states_at_fermi_level_with_spin_orbit_per_eV_per_atom": 0.31, "dimensions_of_bonding": 3, "is_polar": false, "nearest_neighbours_Å": {"Ca–Ag": 3.26, "Ca–Sn": 3.26}, "neighbours": {"Ca": "2 Ag at 3.26 Å, 6 Sn (2 at 3.26 and 4 at 3.31 Å) and 5 Ca (1 at 3.76 and 4 at 3.77 Å)", "Ag": "8 Ca at 3.26 Å [cube]", "Sn1": "8 Ca at 3.31 Å", "Sn2": "8 Ca at 3.26 Å [cube]", "Sn3": "8 Ca at 3.31 Å"}, "shortest_distances_of_other_pairs_Å": {"Ag–Sn": 3.77, "Sn–Sn": 3.77}, "lowest_mixture_of_other_formulas": [{"formula": "Ca3AgSn3", "space_group": "C2/m", "share_of_atoms": 0.438, "formation_energy_eV_per_atom": -0.672, "structure_is_from": "Alexandria"}, {"formula": "Ca2Sn", "space_group": "Pnma", "share_of_atoms": 0.375, "formation_energy_eV_per_atom": -0.766, "structure_is_from": "the Materials Project"}, {"formula": "CaAgSn", "space_group": "P-6m2", "share_of_atoms": 0.188, "formation_energy_eV_per_atom": -0.564, "structure_is_by_analogy": true}], "energy_above_that_mixture_meV_per_atom": 74}, "structure": {"cell": {"a": 5.336, "c": 7.685}, "sites": [["Ca", "4i", 0, 0.5, 0.2444], ["Ag", "1a", 0, 0, 0], ["Sn", "1b", 0, 0, 0.5], ["Sn", "1c", 0.5, 0.5, 0], ["Sn", "1d", 0.5, 0.5, 0.5]], "relaxed_in": "r²SCAN", "before_relaxation": {"source": "a calculated one from the Alexandria database", "space_group": "P4/mmm", "cell": {"a": 5.436, "c": 7.512}, "sites": [["Ca", "4i", 0, 0.5, 0.2451], ["Ag", "1a", 0, 0, 0], ["Sn", "1b", 0, 0, 0.5], ["Sn", "1c", 0.5, 0.5, 0], ["Sn", "1d", 0.5, 0.5, 0.5]]}}, "notes_on_the_results": {"notes": ["No lower state came from starting with parallel or opposed spins."]}, "run_times": {"relaxation_and_ground_state": ["The learned potential PET-MAD, first guess at the structure, which DFT may not use (8 atoms): 10 s on 4 vCPUs (AMD EPYC).", "r²SCAN single point, 9 runs: from 7 s (8 atoms, 200 k-points, light settings) to 26 s (16 atoms, 96 k-points, spin-polarised, light settings) on 4 vCPUs (AMD EPYC), summing to 2.1 min.", "r²SCAN single point (16 atoms, 100 k-points, spin-polarised, light settings): 14 s on 16 vCPUs (AMD EPYC).", "r²SCAN relaxation, 2 runs (8 atoms, 4 steps): 8 s (245 k-points) and 11 s (392 k-points) on 16 vCPUs (AMD EPYC).", "r²SCAN single point with band energies (8 atoms, 216 k-points, bands at 100 k-points): 26 s on 4 vCPUs (AMD EPYC).", "r²SCAN single point with density of states (8 atoms, 108 k-points, 864-point k-mesh for the density of states): 13 s on 4 vCPUs (AMD EPYC).", "r²SCAN+SOC single point with density of states (8 atoms, 108 k-points, 864-point k-mesh for the density of states): 23 s on 16 vCPUs (AMD EPYC).", "Together these used 27 vCPU-minutes."]}}